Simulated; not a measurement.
{"formula": "Sr2Pd3PtSi4", "space_group": "P-4m2", "property": "Bader charges", "method": {"name": "r²SCAN, with Bader's analysis of the density", "program": "our DFT code", "known_error": "In our tests on over 100 crystals, our DFT code's and VASP's mean charges of an element differed by 0.01 e in the median, and by about 0.3 e at most, in perchlorates, where our DFT code's match a calculation with all the electrons."}, "notes": ["Sites are numbered by element in the order of the structure's list, and are given only where an element's atoms differ by 0.05 e or more.", "A Bader charge is not an oxidation state: in a salt it's usually smaller, and in an alloy it also counts how the atoms share the space.", "Our own script averages the atoms' charges, and gives any maximum of the density on a bond between two like atoms of a non-metal or metalloid to those atoms.", "Electrons between the atoms, as in an electride, count as an atom's unless the density has a maximum there.", "The values leave out spin–orbit coupling."], "structure": {"cell": {"a": 4.266, "c": 10.16}, "sites": [["Sr", "2g", 0, 0.5, 0.2547], ["Pd", "1a", 0, 0, 0], ["Pd", "2g", 0, 0.5, 0.6237], ["Pt", "1b", 0.5, 0.5, 0], ["Si", "1c", 0.5, 0.5, 0.5], ["Si", "1d", 0, 0, 0.5], ["Si", "2g", 0, 0.5, 0.877]], "relaxed_in": "r²SCAN", "starting_structure": "a calculated one from the Alexandria database"}, "values": {"mean_charges_e": {"Sr": 1.39, "Pd": -0.96, "Pt": -1.34, "Si": 0.36}, "charges_of_unlike_sites_e": {"Pd1": -0.68, "Pd2": -1.1, "Si1": 0.29, "Si2": 0.29, "Si3": 0.43}, "mean_basin_volumes_Å3": {"Sr": 17.2, "Pd": 21.2, "Pt": 23.9, "Si": 15.8}}, "ground_state": {"method": "r²SCAN", "program": "our DFT code", "energy_above_hull_meV_per_atom": 37, "magnetic_order": "none"}, "run_times": {"this_property": ["Our DFT code, r²SCAN single point with Bader charges (10 atoms, 486 k-points): 50 s on 4 vCPUs (AMD EPYC)."]}}